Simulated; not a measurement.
{"formula": "ZnS", "space_group": "P3m1", "property": "lattice thermal conductivity", "of": {"temperature_K": 600}, "method": {"name": "the phonons' Boltzmann equation with three-phonon, four-phonon and isotope scattering, and wave-like tunnelling between branches, on forces from r²SCAN", "program": "The DFT code, phono3py 4.13 and FourPhonon 1.3, with our own scripts for the force constants", "known_error": "In our test of r²SCAN near 300 K on 7 crystals with such strongly damped phonons, it was typically a factor of 1.4 from the measured value, and mostly too low."}, "notes": ["The conductivity is a mean over directions, for the perfect lattice as it is at 0 K, whether or not that survives to this temperature.", "The force constants were fitted to the forces in 86 randomly displaced supercells, with Born charges found by perturbation theory with r²SCAN.", "The strongest bonds set the cubic forces' share, which says little of a loosely held atom.", "The carriers' medians are weighted by the heat that each mode carries, and that of the free path needn't be the product of the other two. These medians follow whichever modes still carry the heat, so more scattering can raise them.", "Branches are counted from the lowest at each wavevector.", "The phonons' mesh has 507 wavevectors, and a listed mode's share of the heat is that of all its equivalent wavevectors together. The modes nearest Γ also stand for the longer waves that the mesh misses, so their shares, and those of the lowest frequencies, depend on the mesh. The four-phonon rates are sampled at random, so the lifetime and share of a mode that is scattered mostly that way can be far off.", "Tunnelling between branches is in the conductivity, and is left out of the shares of the heat and of the medians. Tunnelling isn't calculated again for any figure in grains, with one isotope or without four-phonon scattering.", "The grains' walls are taken to scatter every phonon.", "Wavevectors q are in the reciprocal axes of the conventional cell.", "The remaining notes are on the crystal's structure and ground state.", "The gap in r²SCAN is typically 20 to 30% too narrow, by our tests."], "caution": "Some of these results are doubtful; see the notes after them.", "values": {"conductivity_W_per_m_K": 13, "conductivity_by_axis_W_per_m_K": {"a": 14, "b": 14, "c": 13}, "isotopically_pure_conductivity_W_per_m_K": 14, "conductivity_in_100_nm_grains_W_per_m_K": 6.1, "lattice_thermal_diffusivity_mm2_per_s": 6.5, "isochoric_heat_capacity_MJ_per_m3_K": 2.06, "heat_carriers": {"median_free_path_nm": 130, "median_speed_km_per_s": 2.8, "median_lifetime_ps": 45, "percent_of_heat_capacity_that_carries_half_the_heat": 0.76}, "frequency_below_which_heat_is_carried_cm-1": {"50%": 52, "90%": 110}, "percent_of_heat_by_frequency_cm-1": {"0 to 40": 28, "40 to 60": 34, "60 to 80": 19, "80 to 100": 8, "100 to 120": 3, "120 to 140": 4, "over 140": 4}, "percent_of_heat_by_branch": {"1": 16, "2": 16, "3": 8, "4": 13, "5": 10, "6": 7, "7 to 48": 29}, "modes_that_carry_the_most_heat": [{"branch": 4, "at": "q = (1/13, 0, 0)", "equivalent_wavevectors": 6, "frequency_cm-1": 44, "speed_km_per_s": 5.4, "lifetime_ps": 76, "percent_of_heat": 5.8}, {"branch": 5, "at": "q = (1/13, 0, 1/3)", "equivalent_wavevectors": 6, "frequency_cm-1": 46, "speed_km_per_s": 5.0, "lifetime_ps": 84, "percent_of_heat": 4.4}, {"branch": 6, "at": "q = (0, 1/13, 1/3)", "equivalent_wavevectors": 6, "frequency_cm-1": 52, "speed_km_per_s": 5.5, "lifetime_ps": 59, "percent_of_heat": 3.8}, {"branch": 2, "at": "q = (1/13, 0, 0)", "equivalent_wavevectors": 6, "frequency_cm-1": 23, "speed_km_per_s": 2.9, "lifetime_ps": 170, "percent_of_heat": 3.7}, {"branch": 1, "at": "q = (1/13, 0, 0)", "equivalent_wavevectors": 6, "frequency_cm-1": 22, "speed_km_per_s": 2.8, "lifetime_ps": 170, "percent_of_heat": 3.4}, {"branch": 2, "at": "q = (0, 1/13, 1/3)", "equivalent_wavevectors": 6, "frequency_cm-1": 25, "speed_km_per_s": 3.2, "lifetime_ps": 160, "percent_of_heat": 3.3}, {"branch": 1, "at": "q = (1/13, 0, 1/3)", "equivalent_wavevectors": 6, "frequency_cm-1": 28, "speed_km_per_s": 3.0, "lifetime_ps": 140, "percent_of_heat": 2.6}, {"branch": 1, "at": "q = (0, 1/13, 1/3)", "equivalent_wavevectors": 6, "frequency_cm-1": 23, "speed_km_per_s": 2.5, "lifetime_ps": 170, "percent_of_heat": 2.2}], "heat_capacity_weighted_anharmonic_linewidth_percent_of_frequency": 4.0, "cubic_forces_at_classical_thermal_displacements_percent_of_harmonic": 29, "four_phonon_percent_of_heat_carrying_phonons_scattering": 29, "tunnelling_percent_of_conductivity": 3}, "structure": {"cell": {"a": 3.81, "c": 24.913}, "sites": [["Zn", "1a", 0, 0, 0], ["Zn", "1a", 0, 0, 0.2504], ["Zn", "1a", 0, 0, 0.6253], ["Zn", "1b", "1/3", "2/3", 0.1251], ["Zn", "1b", "1/3", "2/3", 0.3755], ["Zn", "1b", "1/3", "2/3", 0.7502], ["Zn", "1c", "2/3", "1/3", 0.5004], ["Zn", "1c", "2/3", "1/3", 0.8751], ["S", "1a", 0, 0, 0.0937], ["S", "1a", 0, 0, 0.3442], ["S", "1a", 0, 0, 0.7189], ["S", "1b", "1/3", "2/3", 0.2189], ["S", "1b", "1/3", "2/3", 0.4691], ["S", "1b", "1/3", "2/3", 0.8439], ["S", "1c", "2/3", "1/3", 0.594], ["S", "1c", "2/3", "1/3", 0.9688]], "relaxed_in": "r²SCAN", "starting_structure": "a calculated one from the Materials Project"}, "ground_state": {"method": "r²SCAN", "program": "dft", "energy_above_hull_meV_per_atom": 0, "magnetic_order": "none"}, "notes_on_the_results": {"notes": ["The conductivity would be 48% higher without four-phonon scattering, and 1% lower in the relaxation-time approximation.", "Our own correction for the longest sound waves, which phono3py's mesh samples poorly, gives 14% of the conductivity.", "At 600 K its phonons are strongly damped. Heat then also shifts their frequencies, which is left out, and can change the value by a third or more.", "A separate calculation of its harmonic spectrum, by frozen waves, found no imaginary mode at its own wavevectors."]}, "run_times": {"this_property": ["Drawing of randomly displaced supercells: 2 s on 4 vCPUs (Intel Xeon).", "r²SCAN single point, 90 runs: from 17 s (48 atoms, 9 k-points) to 2.3 min (80 atoms, 12 k-points) on 16 vCPUs, summing to 69 min.", "r²SCAN DFPT permittivity and Born charges with their ground state (16 atoms, 98 k-points, 288-point k-mesh for the field's response in a reduced basis): 2.2 min on 16 vCPUs (AMD EPYC).", "phono3py and FourPhonon, phonon Boltzmann transport with three-phonon scattering and randomly sampled four-phonon processes, after a fit of force constants to given forces (16 atoms, 507 three-phonon q-points): 8.0 min on 16 vCPUs (AMD EPYC).", "Together these used 21 vCPU-hours."]}}